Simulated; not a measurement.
{"formula": "C20H20MnN2O8", "space_group": "P-1", "property": "magnetic ordering temperature, exchange couplings and magnons", "method": {"name": "r²SCAN+rVV10 fit to collinear orders' energies, with a classical Monte Carlo", "program": "The DFT code and UppASD 6.0.2", "known_error": "On insulators in our tests, it came within a quarter of the measured ordering temperature for 8 of 17, and was mostly too high."}, "notes": ["These values belong to the calculated collinear order, which may well not be the real one, and another order would have others.", "The couplings are from the energies of collinear orders, with the relaxed crystal held. 14 runs were made, in cells of up to 102 atoms. The k-meshes have 24 to 36 points.", "The Curie–Weiss temperature is much rougher than an ordering temperature, and can have the wrong sign where couplings compete.", "With the same couplings, quantum spins S would have mean-field and Curie–Weiss temperatures (S + 1)/S times as large as these classical ones.", "For Cr, Mn, Fe and Ni, r²SCAN's couplings are about 1.2 to 2.2 times too strong (judging by Alaei et al., arXiv:2504.15764). Classical spins order too low, which partly hides that in the temperature.", "The remaining notes are on the crystal's structure and ground state.", "Without a U, the gap in r²SCAN+rVV10 of a compound with moments on an open d shell can be several times too narrow.", "r²SCAN+rVV10 can choose the wrong magnetic order, or give one to a crystal that really has none."], "caution": "Some of these results are doubtful; see the notes after them.", "values": {"curie_temperature_K": null}, "structure": {"cell": {"a": 5.614, "b": 8.001, "c": 10.763, "alpha": 105.32, "beta": 96.96, "gamma": 98.8}, "sites": [["N", "2i", 0.0079, 0.2003, 0.1924], ["H", "2i", 0.1299, 0.7722, 0.3898], ["H", "2i", 0.1298, 0.9862, 0.6017], ["H", "2i", 0.2391, 0.5599, 0.2543], ["H", "2i", 0.265, 0.2445, 0.9419], ["H", "2i", 0.3107, 0.727, 0.8738], ["H", "2i", 0.3255, 0.5141, 0.6672], ["H", "2i", 0.3266, 0.1478, 0.2776], ["H", "2i", 0.3378, 0.3519, 0.4937], ["H", "2i", 0.3884, 0.5445, 0.117], ["H", "2i", 0.47, 0.1273, 0.9318], ["Mn", "1a", 0, 0, 0], ["C", "2i", 0.0026, 0.4382, 0.4359], ["C", "2i", 0.1302, 0.7159, 0.13], ["C", "2i", 0.1697, 0.706, 0.79], ["C", "2i", 0.1784, 0.5872, 0.6718], ["C", "2i", 0.1851, 0.2255, 0.2945], ["C", "2i", 0.1895, 0.3413, 0.4161], ["C", "2i", 0.2937, 0.8699, 0.4373], ["C", "2i", 0.292, 0.9909, 0.5565], ["C", "2i", 0.3229, 0.6354, 0.1945], ["C", "2i", 0.4957, 0.122, 0.6195], ["O", "2i", 0.0859, 0.3633, 0.8921], ["O", "2i", 0.209, 0.8574, 0.102], ["O", "2i", 0.3394, 0.1595, 0.9804], ["O", "2i", 0.4675, 0.2385, 0.7325]], "relaxed_in": "r²SCAN+rVV10", "starting_structure": "a measured one from the Crystallography Open Database"}, "ground_state": {"method": "r²SCAN+rVV10", "program": "dft", "energy_above_hull_meV_per_atom": 194, "magnetic_order": "ferromagnetic", "kind_of_order_is_decided_in_this_method": false}, "notes_on_the_results": {"notes": ["The fit is too poor for any of the figures below to be given as a value. Such a misfit comes from couplings of more than two spins, from orbitals that are filled differently in different orders, or from longer couplings than could be fitted.", "They are fitted to E = −Σ J e·e over pairs of unit vectors, so a positive J favours parallel spins. There are 4 couplings, out to 10.8 Å, which take in those of longer bonds. Of the couplings, 3 are too small to tell from none, and taken as none. The fit misses the energies by 0.13 meV per spin, where those energies span 0.58 meV per spin. The spins are Mn 5.0 μB, by the orders' net moments.", "The chief couplings in meV, each with the first atom's number of such neighbours: Mn–Mn −0.19 (2 at 5.61 Å).", "All of one atom's couplings add up to: Mn −0.39 meV.", "Cooled in UppASD, the model ends in a spiral or canted state, 0.39 meV per spin below this order. In that state the Mn–Mn pairs at 5.61 Å that are parallel in this order have a mean cosine of −1.00.", "In a classical Monte Carlo (UppASD) it is disordered even at a twenty-fifth of the 1.5 K of mean field, so no ordering temperature or magnons are given. Its couplings of over a twentieth of the strongest join the spins only into chains. The Curie–Weiss temperature is −1.5 K.", "The remaining notes are on the crystal's structure and ground state.", "Its volume ends 6% smaller than in the measured structure from which it began. The calculation leaves out thermal and zero-point expansion.", "The magnetic order is undecided, since the lowest states are too close to rank with confidence.", "The gap depends on the order: in r²SCAN+rVV10 and on the same k-points, another state, with opposed spins and no net moment, has a gap that is 0.07 eV wider."]}, "run_times": {"this_property": ["r²SCAN+rVV10 single point, 14 runs (102 atoms, spin-polarised): from 30 s to 84 s (both of those: 24 k-points) on 16 vCPUs (AMD EPYC), summing to 11 min.", "UppASD, classical Heisenberg Monte Carlo temperature scan with the model's ground state (1 spin and 1 coupling per cell, supercells of some thousands of spins): 19 s on 16 vCPUs (AMD EPYC).", "Together these used 2.9 vCPU-hours."]}}